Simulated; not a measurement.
{"series": "Ions by the loss of OMe from SiCl₄₋ₙ(OMe)ₙ, in the gas", "what_changes": "the number of Cl ligands that OMe replaces, n", "about": "These values are gathered from the members' own records, and the series may have further members that aren't given here. A pair of members is compared in the methods that have both. The methods disagree on it if two put it in opposite orders, each by more than any stated margin, and it's otherwise too close to tell if one is within that margin. Signs are counted likewise. A percentage is null where the mean size is within the margin. Agreement between methods doesn't show that they're right.", "quantities": [{"quantity": "the threshold at 0 K of dissociative attachment, with the electron on what is lost, in eV", "methods_and_checks": ["A threshold is the least energy that an electron has to bring for the parts at rest, with no barrier or resonance calculated, and a negative one means that the step gives out energy. Single points in PySCF, in a triple-zeta basis with diffuse functions (quadruple zeta for CCSD(T)), on ωB97X-D3(BJ) structures, with a shared spin–orbit shift and, unless the value is vertical, zero-point energy. A member may never have been made. Each ion has the lowest form that any start reached. Other isomers weren't searched for, and may lie lower. Thresholds of attachment aren't checked against measurements."], "members": [{"member": "e⁻ + SiCl3(OMe) → SiCl3 + OCH3⁻", "ωB97M-V": 3.57, "PBE0-D3(BJ)": 3.33, "r²SCAN-D4": 3.27, "B2GP-PLYP-D3(BJ)": 3.51, "CCSD(T)": 3.59}, {"member": "e⁻ + SiCl(OMe)3 → SiCl(OMe)2 + OCH3⁻", "ωB97M-V": 3.8, "PBE0-D3(BJ)": 3.56, "r²SCAN-D4": 3.49, "B2GP-PLYP-D3(BJ)": 3.73, "CCSD(T)": 3.8}, {"member": "e⁻ + Si(OMe)4 → Si(OMe)3 + OCH3⁻", "ωB97M-V": 3.89, "PBE0-D3(BJ)": 3.64, "r²SCAN-D4": 3.57, "B2GP-PLYP-D3(BJ)": 3.81, "CCSD(T)": 3.88}], "agreement": {"margin": 0.05, "all methods": {"on_each_member's_sign": {"agree": 3, "disagree": 0}, "on_each_pair's_order": {"agree": 3, "disagree": 0}}, "PBE0-D3(BJ) against ωB97M-V": {"on_each_member's_sign": {"agree": 3, "disagree": 0}, "on_each_pair's_order": {"agree": 3, "disagree": 0}, "mean_difference": -0.243, "mean_absolute_difference_as_percent_of_the_mean_size": 6.5, "mean_absolute_difference_in_changes_between_members_as_percent_of_their_mean_size": 3.1}, "r²SCAN-D4 against ωB97M-V": {"on_each_member's_sign": {"agree": 3, "disagree": 0}, "on_each_pair's_order": {"agree": 3, "disagree": 0}, "mean_difference": -0.31, "mean_absolute_difference_as_percent_of_the_mean_size": 8.3, "mean_absolute_difference_in_changes_between_members_as_percent_of_their_mean_size": 6.3}, "B2GP-PLYP-D3(BJ) against ωB97M-V": {"on_each_member's_sign": {"agree": 3, "disagree": 0}, "on_each_pair's_order": {"agree": 3, "disagree": 0}, "mean_difference": -0.07, "mean_absolute_difference_as_percent_of_the_mean_size": 1.9, "mean_absolute_difference_in_changes_between_members_as_percent_of_their_mean_size": 6.2}, "CCSD(T) against ωB97M-V": {"on_each_member's_sign": {"agree": 3, "disagree": 0}, "on_each_pair's_order": {"agree": 3, "disagree": 0}, "mean_difference": 0.00333, "mean_absolute_difference_as_percent_of_the_mean_size": 0.3, "mean_absolute_difference_in_changes_between_members_as_percent_of_their_mean_size": 9.4}}}, {"quantity": "the threshold at 0 K of dissociative ionisation, in eV", "methods_and_checks": ["A threshold is the least energy that an electron has to bring for the parts at rest, with no barrier or resonance calculated, and a negative one means that the step gives out energy. Single points in PySCF, in a triple-zeta basis with diffuse functions (quadruple zeta for CCSD(T)), on ωB97X-D3(BJ) structures, with a shared spin–orbit shift and, unless the value is vertical, zero-point energy. A member may never have been made. Each ion has the lowest form that any start reached. Other isomers weren't searched for, and may lie lower. The check that follows covers only the members that are marked as within it. On 16 measured thresholds of dissociative ionisation (of halomethanes, three hydrides and three carbonyls), ωB97M-V is off by a mean of 0.25 eV (2.1%), which passes the limit of 3% that was set beforehand, as do its trends."], "members": [{"member": "e⁻ + SiCl3(OMe) → SiCl3⁺ + OCH3 + 2 e⁻", "ωB97M-V": 12.78, "PBE0-D3(BJ)": 12.66, "r²SCAN-D4": 12.64, "B2GP-PLYP-D3(BJ)": 12.85, "CCSD(T)": 12.96}, {"member": "e⁻ + SiCl(OMe)3 → SiCl(OMe)2⁺ + OCH3 + 2 e⁻", "ωB97M-V": 11.82, "PBE0-D3(BJ)": 11.7, "r²SCAN-D4": 11.68, "B2GP-PLYP-D3(BJ)": 11.82, "CCSD(T)": 11.97}, {"member": "e⁻ + Si(OMe)4 → Si(OMe)3⁺ + OCH3 + 2 e⁻", "ωB97M-V": 11.3, "PBE0-D3(BJ)": 11.18, "r²SCAN-D4": 11.17, "B2GP-PLYP-D3(BJ)": 11.29, "CCSD(T)": 11.45}], "agreement": {"margin": 0.05, "all methods": {"on_each_member's_sign": {"agree": 3, "disagree": 0}, "on_each_pair's_order": {"agree": 3, "disagree": 0}}, "PBE0-D3(BJ) against ωB97M-V": {"on_each_member's_sign": {"agree": 3, "disagree": 0}, "on_each_pair's_order": {"agree": 3, "disagree": 0}, "mean_difference": -0.12, "mean_absolute_difference_as_percent_of_the_mean_size": 1.0, "mean_absolute_difference_in_changes_between_members_as_percent_of_their_mean_size": 0.0}, "r²SCAN-D4 against ωB97M-V": {"on_each_member's_sign": {"agree": 3, "disagree": 0}, "on_each_pair's_order": {"agree": 3, "disagree": 0}, "mean_difference": -0.137, "mean_absolute_difference_as_percent_of_the_mean_size": 1.1, "mean_absolute_difference_in_changes_between_members_as_percent_of_their_mean_size": 0.7}, "B2GP-PLYP-D3(BJ) against ωB97M-V": {"on_each_member's_sign": {"agree": 3, "disagree": 0}, "on_each_pair's_order": {"agree": 3, "disagree": 0}, "mean_difference": 0.02, "mean_absolute_difference_as_percent_of_the_mean_size": 0.2, "mean_absolute_difference_in_changes_between_members_as_percent_of_their_mean_size": 5.4}, "CCSD(T) against ωB97M-V": {"on_each_member's_sign": {"agree": 3, "disagree": 0}, "on_each_pair's_order": {"agree": 3, "disagree": 0}, "mean_difference": 0.16, "mean_absolute_difference_as_percent_of_the_mean_size": 1.3, "mean_absolute_difference_in_changes_between_members_as_percent_of_their_mean_size": 2.0}}}, {"quantity": "the threshold at 0 K of dissociative attachment, with the electron on what remains, in eV", "methods_and_checks": ["A threshold is the least energy that an electron has to bring for the parts at rest, with no barrier or resonance calculated, and a negative one means that the step gives out energy. Single points in PySCF, in a triple-zeta basis with diffuse functions (quadruple zeta for CCSD(T)), on ωB97X-D3(BJ) structures, with a shared spin–orbit shift and, unless the value is vertical, zero-point energy. A member may never have been made. Each ion has the lowest form that any start reached. Other isomers weren't searched for, and may lie lower. Thresholds of attachment aren't checked against measurements."], "members": [{"member": "e⁻ + SiCl3(OMe) → SiCl3⁻ + OCH3", "ωB97M-V": 2.0, "PBE0-D3(BJ)": 1.91, "r²SCAN-D4": 1.97, "B2GP-PLYP-D3(BJ)": 2.17, "CCSD(T)": 2.21}, {"member": "e⁻ + SiCl(OMe)3 → SiCl(OMe)2⁻ + OCH3", "ωB97M-V": 3.09, "PBE0-D3(BJ)": 3.02, "r²SCAN-D4": 3.06, "B2GP-PLYP-D3(BJ)": 3.28, "CCSD(T)": 3.29}, {"member": "e⁻ + Si(OMe)4 → Si(OMe)3⁻ + OCH3", "ωB97M-V": 3.82, "PBE0-D3(BJ)": 3.71, "r²SCAN-D4": 3.73, "B2GP-PLYP-D3(BJ)": 4.02, "CCSD(T)": 3.99}], "agreement": {"margin": 0.05, "all methods": {"on_each_member's_sign": {"agree": 3, "disagree": 0}, "on_each_pair's_order": {"agree": 3, "disagree": 0}}, "PBE0-D3(BJ) against ωB97M-V": {"on_each_member's_sign": {"agree": 3, "disagree": 0}, "on_each_pair's_order": {"agree": 3, "disagree": 0}, "mean_difference": -0.09, "mean_absolute_difference_as_percent_of_the_mean_size": 3.0, "mean_absolute_difference_in_changes_between_members_as_percent_of_their_mean_size": 2.2}, "r²SCAN-D4 against ωB97M-V": {"on_each_member's_sign": {"agree": 3, "disagree": 0}, "on_each_pair's_order": {"agree": 3, "disagree": 0}, "mean_difference": -0.05, "mean_absolute_difference_as_percent_of_the_mean_size": 1.7, "mean_absolute_difference_in_changes_between_members_as_percent_of_their_mean_size": 3.3}, "B2GP-PLYP-D3(BJ) against ωB97M-V": {"on_each_member's_sign": {"agree": 3, "disagree": 0}, "on_each_pair's_order": {"agree": 3, "disagree": 0}, "mean_difference": 0.187, "mean_absolute_difference_as_percent_of_the_mean_size": 6.3, "mean_absolute_difference_in_changes_between_members_as_percent_of_their_mean_size": 1.6}, "CCSD(T) against ωB97M-V": {"on_each_member's_sign": {"agree": 3, "disagree": 0}, "on_each_pair's_order": {"agree": 3, "disagree": 0}, "mean_difference": 0.193, "mean_absolute_difference_as_percent_of_the_mean_size": 6.5, "mean_absolute_difference_in_changes_between_members_as_percent_of_their_mean_size": 2.2}}}]}